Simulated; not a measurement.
{"formula": "W", "space_group": "Im-3m", "property": "the thermal expansion, the Grüneisen parameter, and the volume and bulk modulus when warm", "method": {"name": "quasi-harmonic phonons, starting from the crystal as relaxed in r²SCAN", "program": "The DFT code; the learned potential PET-OMAD; the learned potential PET-MAD; the learned potential PET-OMat", "settings": {"functional": "PBEsol", "axes": false}, "run_in": "PBEsol", "by_quantity": ["bulk modulus: PBEsol, Reuss's bound at 300 K, on the crystal relaxed again in that", "Grüneisen parameter, linear thermal expansion: PBEsol, quasi-harmonic to first order, at 300 K, on the crystal relaxed again in that", "heat capacity: PBEsol, quasi-harmonic to first order, at constant pressure, with the electrons' part, if any, at 300 K, on the crystal relaxed again in that", "mean linear thermal expansion: PBEsol, quasi-harmonic to first order, on the crystal relaxed again in that"], "in_general": "Phonons at a few wavevectors are calculated with the crystal pulled and pushed, after relaxing it in the chosen functional. Grüneisen's relation gives the expansion, at the volume of 0 K. Further anharmonicity and magnetic disorder are left out. For 50 simple crystals at 300 K, PBEsol and r²SCAN were typically 5–10% off measurement, and one time in ten a quarter off (Adachi, 2009; Corruccini and Gniewek, 1961; others). The DFT code gives the forces and stresses. Our own scripts take the compliance and the phonons by finite differences, and sum over the modes. Learned potentials, on structures that they relaxed, usually guide the choice of wavevectors and swelling.", "caveats": ["Learned potentials only chose its wavevectors and screened its stability.", "This first-order formula was chosen here over the full quasi-harmonic one because it matched measured expansions better, and this crystal may have been among those compared."]}, "structure": {"cell": {"a": 3.169}, "sites": [["W", "2a", 0, 0, 0]], "relaxed_in": "r²SCAN", "starting_structure": "a measured one from the Crystallography Open Database"}, "values": {"mean_linear_thermal_expansion_at_300_K_by_PBEsol_in_10⁻⁶/K": 4.3, "mean_linear_thermal_expansion_from_300_to_1000_K_by_PBEsol_in_10⁻⁶/K": 4.5, "mean_Grüneisen_parameter_at_300_K_by_PBEsol": 1.64, "thermal_pressure_coefficient_at_300_K_by_PBEsol_in_MPa/K": 4.18, "Reuss_bulk_modulus_at_300_K_by_PBEsol_in_GPa": "318.6 (and 323.4 at 0 K without vibrations)", "heat_capacity_at_constant_pressure_at_300_K_by_PBEsol_in_J/(K·mol_of_atoms)": 24.2, "volume_at_300_K_with_vibrations_by_PBEsol_in_Å³_per_atom": "15.76 (and 15.69 without them)", "mean_linear_thermal_expansion_at_300_K_in_the_full_quasi-harmonic_approximation_by_PBEsol_in_10⁻⁶/K": 4.4, "share_of_the_positive_part_of_the_expansion_at_300_K_that_modes_with_a_negative_Grüneisen_parameter_cancel_by_PBEsol_in_%": 0}, "notes_on_the_results": {"notes": ["Thermal expansion, quasi-harmonic to first order, in the DFT code with PBEsol, after relaxing the crystal again in that method, to 15.69 Å³ per atom. The phonons are frozen waves at 8 special wavevectors, in supercells of up to 6 atoms, with the crystal pulled and pushed by up to 0.8%. The wavevectors were chosen by the learned potentials PET-OMAD and PET-MAD, which give 5.2 and 5.7 × 10⁻⁶/K for the mean coefficient, on structures that the potentials relaxed and DFT didn't. In our tests such a set typically missed a denser one's mean coefficient by 1%, and one time in ten by 4%.", "At 300 K the mean linear coefficient is 4.3 × 10⁻⁶/K. The mean coefficient is 2.9 at 100 K, 4.1 at 200 K, 4.4 at 400 K, 4.5 at 500 K, 4.5 at 700 K, 4.6 at 1000 K and 4.6 at 1300 K, and averages 4.5 from 300 to 1000 K. The modes and the stiffness are kept as at 0 K, so a real crystal's coefficient usually rises further when hot.", "At 300 K the coefficient is the mean Grüneisen parameter, 1.64, times the heat capacity, 2.54 J/(K cm³), over three times the bulk modulus, 321.6 GPa by Reuss's bound, all at the volume that zero-point motion gives at 0 K. The first two multiply to the thermal pressure coefficient, by which the pressure rises at fixed volume: 4.18 MPa/K. The full quasi-harmonic approximation, which lets the crystal soften as it swells and here, as a simplification, takes each frequency as a straight line in the strain, gives 4.4 × 10⁻⁶/K, which is no surer.", "The lowest third of the modes, at 122 cm⁻¹ on average, have a Grüneisen parameter of 1.45, and add 1.3 × 10⁻⁶/K to the mean coefficient. For the middle third (162 cm⁻¹) those are 1.63 and 1.4, and for the highest (198 cm⁻¹) 1.94 and 1.6. In our test, a finer set of wavevectors typically moved such a parameter by under 0.1, but by up to 0.4, and a frequency by up to 6%. No mode at these wavevectors has a negative Grüneisen parameter.", "Zero-point motion changes the static crystal's volume by +0.16%, and warming to 300 K by a further +0.27%, which makes 15.76 Å³ per atom. That takes the bulk modulus from the static crystal's 323.4 GPa to 318.6. The heat capacity at 300 K is 24.0 J/(K·mol of atoms) at constant volume, and 24.2 at constant pressure. Of each, 0.4 is the electrons'.", "The calculated modes' frequencies follow, in cm⁻¹ at the volume of 0 K, with each one's Grüneisen parameter under an even pressure in brackets. At q = (1/6, 1/6, 0), which stands for 7.4% of the zone: 68 (1.47), 71 (1.03), 120 (1.75). At N, which stands for 3.7% of the zone: 130 (2.42), 151 (0.98), 223 (2.14). At q = (1/3, 1/6, 1/6), which stands for 14.8% of the zone: 114 (1.23), 121 (1.40), 176 (1.97). At q = (1/2, 1/3, 1/6), which stands for 29.6% of the zone: 150 (1.26), 161 (1.67), 206 (2.11). At q = (1/2, 1/6, 0), which stands for 14.8% of the zone: 138 (1.79), 139 (1.36), 201 (1.71). At q = (2/3, 1/6, 1/6), which stands for 14.8% of the zone: 159 (1.42), 175 (1.99), 206 (1.90). At q = (1/2, 1/2, 1/3), which stands for 7.4% of the zone: 162 (1.34), 178 (1.75), 199 (2.02). At q = (5/6, 1/6, 0), which stands for 7.4% of the zone: 160 (2.22), 176 (1.56), 193 (2.19). Here q is in the reciprocal axes of the conventional cell.", "In DFT the crystal is stable at the wavevectors that were calculated, near the volume that zero-point motion gives it, and hasn't been tested elsewhere. The electrons are smeared by 0.25 eV, which can hide an instability that comes from states near the Fermi level. The crystal is stable throughout the zone in the learned potentials PET-OMAD, PET-MAD and PET-OMat, on structures that the potentials relaxed and DFT didn't. Left out are defects, melting and other changes of phase, and any anharmonicity beyond the modes' shift with strain."], "on_the_method": {"caveats": ["The wavevectors were chosen by the learned potentials PET-OMAD and PET-MAD, which give 5.2 and 5.7 × 10⁻⁶/K for the mean coefficient, on structures that the potentials relaxed and DFT didn't. In our tests such a set typically missed a denser one's mean coefficient by 1%, and one time in ten by 4%.", "For the middle third (162 cm⁻¹) those are 1.63 and 1.4, and for the highest (198 cm⁻¹) 1.94 and 1.6. In our test, a finer set of wavevectors typically moved such a parameter by under 0.1, but by up to 0.4, and a frequency by up to 6%."]}}, "run_times": {"this_calculation": ["PBEsol single point, 25 runs: from 1 s (1 atom, 9×9×9 k-mesh) to 16 s (6 atoms, 336 k-points) on 4 vCPUs, summing to 2.7 min.", "PBEsol relaxation, 2 runs (1 atom): 3 s (24×24×24 k-mesh, 4 steps) and 4 s (18×18×18 k-mesh, 5 steps) on 4 vCPUs.", "The learned potential PET-OMAD, relaxation, and quasi-harmonic phonons in supercells (1-atom unit cell): 25 s on 4 vCPUs (AMD EPYC).", "The learned potential PET-MAD, relaxation, and quasi-harmonic phonons in supercells (1-atom unit cell): 36 s on 4 vCPUs (AMD EPYC).", "The learned potential PET-OMat, relaxation, and quasi-harmonic phonons in supercells (1-atom unit cell): 25 s on 4 vCPUs (AMD EPYC).", "Together these used 17 vCPU-minutes."]}}